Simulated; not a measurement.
{"formula": "Sr3Zn2O4Cl2", "space_group": "I4/mmm", "property": "Bader charges", "method": {"name": "r²SCAN, with Bader's analysis of the density", "program": "our DFT code", "known_error": "In our tests on over 100 crystals, our DFT code's and VASP's mean charges of an element differed by 0.01 e in the median, and by about 0.3 e at most, in perchlorates, where our DFT code's match a calculation with all the electrons."}, "notes": ["A Bader charge is not an oxidation state: in a salt it's usually smaller, and in an alloy it also counts how the atoms share the space.", "Our own script averages the atoms' charges, and gives any maximum of the density on a bond between two like atoms of a non-metal or metalloid to those atoms.", "The remaining notes are on the crystal's structure and ground state.", "The gap of an oxide of Zn, Cd, In or tetravalent Sn in r²SCAN is often half the real one."], "values": {"mean_charges_e": {"Sr": 1.59, "Zn": 1.22, "O": -1.4, "Cl": -0.81}, "mean_basin_volumes_Å3": {"Sr": 16.5, "Zn": 10.8, "O": 13.5, "Cl": 28.2}}, "structure": {"cell": {"a": 4.052, "c": 22.114}, "sites": [["Sr", "2a", 0, 0, 0], ["Sr", "4e", 0, 0, 0.1498], ["Zn", "4e", 0, 0, 0.4204], ["O", "8g", 0, 0.5, 0.0774], ["Cl", "4e", 0, 0, 0.2981]], "relaxed_in": "r²SCAN", "starting_structure": "a calculated one from the Open Quantum Materials Database"}, "ground_state": {"method": "r²SCAN", "program": "our DFT code", "energy_above_hull_meV_per_atom": 60, "magnetic_order": "none"}, "run_times": {"this_property": ["Our DFT code, r²SCAN single point with Bader charges (11 atoms, 243 k-points): 6 s on 4 vCPUs (AMD EPYC)."]}}